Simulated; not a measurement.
{"formula": "Y8P3Te4Se", "space_group": "R-3m", "property": "electric field gradients and quadrupole couplings", "method": {"name": "r²SCAN+rVV10", "program": "dft", "known_error": "In our tests on 74 crystals, 83 quadrupole couplings of various elements lay typically 10% from the measured ones, and within 25% four times in five, though small ones can be far off."}, "notes": ["The gradients are for atoms at rest. Vzz is the tensor's principal value of largest size. A site's number counts its element's sites in the structure's order.", "Spin–orbit coupling is left out, which can move the gradients at and beside Te. In our tests it moved some heavy elements' by next to nothing, and Bi's in Bi₂Se₃ by over half."], "caution": "Some of these results are doubtful; see the notes after them.", "structure": {"cell": {"a": 8.249, "c": 21.057}, "sites": [["Y", "6c", 0, 0, 0.2364], ["Y", "18h", 0.1609, 0.8391, 0.096], ["P", "9d", 0.5, 0, 0.5], ["Te", "3a", 0, 0, 0], ["Te", "9e", 0.5, 0, 0], ["Se", "3b", 0, 0, 0.5]], "relaxed_in": "r²SCAN+rVV10", "starting_structure": "a calculated one from the Alexandria database"}, "values": {"sites": {"Y1": {"Vzz_1e21_V_per_m2": null}, "Y2": {"Vzz_1e21_V_per_m2": 2.55, "asymmetry": 0.22}, "P": {"Vzz_1e21_V_per_m2": -0.24, "asymmetry": 0.34, "Vzz_axis": "at 56° to its shortest bond (to Y)"}, "Te1": {"Vzz_1e21_V_per_m2": 4.76, "asymmetry": 0.0}, "Te2": {"Vzz_1e21_V_per_m2": 5.27, "asymmetry": 0.4}, "Se": {"Vzz_1e21_V_per_m2": -0.45, "asymmetry": 0.0}}}, "ground_state": {"method": "r²SCAN+rVV10", "program": "dft", "energy_above_hull_meV_per_atom": 7, "magnetic_order": "none"}, "notes_on_the_results": {"notes": ["In 10²¹ V/m², Vzz comes out as +0.03 (asymmetry 0.00) at Y1. That isn't given as a value, since it changes much with the k-points.", "At P, a coarser mesh of k-points changes the gradient by 10%.", "By Löwdin's projections, P's p orbital along the axis of Vzz holds 1.34 electrons, and the two across it 1.36 each on average. These counts move charge from anions to cations, so they compare only between sites with like neighbours, and to about 0.03 electron. In our tests an imbalance of under 0.2 electron followed the gradient poorly.", "At Y2, Te1, Te2 and Se, a coarser mesh of k-points may change the gradient by up to a quarter, or by 0.04 × 10²¹ V/m² where it is small."]}, "run_times": {"this_property": ["r²SCAN+rVV10 single point with electric field gradients, 2 runs (16 atoms): 11 s (6×6×6 k-mesh) and 32 s (448 k-points) on 16 vCPUs.", "r²SCAN+rVV10 single point (16 atoms, 8×8×8 k-mesh): 50 s on 16 vCPUs (Intel Xeon).", "Together these used 25 vCPU-minutes."]}}